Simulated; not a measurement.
{"formula": "Ba2Br3Cl", "space_group": "P-4m2", "property": "refractive index and optical absorption", "method": {"name": "r²SCAN+rVV10 by independent particles, moved to HSE06's gap, without excitons, local fields, phonons or spin–orbit coupling", "program": "dft", "known_error": "In our tests on 54 crystals with direct gaps over 1.2 eV, it missed the refractive index measured below the gap by 3% on average, while Abbe numbers were about a quarter too high, and absorption near the edge was often only half the measured."}, "notes": ["The onsets rest on HSE06's gap, which is too narrow in such halides, and leave out excitons, which lower a real edge and so take back part of that error. In our tests on five, that gap lay from 1.5 eV under the measured edge of absorption to 0.3 above it.", "The remaining notes are on the crystal's structure and ground state.", "The gap of a halide in r²SCAN+rVV10 is typically 25 to 35% too narrow, by our tests."], "structure": {"cell": {"a": 5.357, "c": 7.577}, "sites": [["Ba", "2g", 0, 0.5, 0.2562], ["Br", "1a", 0, 0, 0], ["Br", "1b", 0.5, 0.5, 0], ["Br", "1c", 0.5, 0.5, 0.5], ["Cl", "1d", 0, 0, 0.5]], "relaxed_in": "r²SCAN+rVV10", "starting_structure": "a calculated one from the Open Quantum Materials Database"}, "values": {"refractive_index_at_long_wavelengths": 1.77, "electronic_permittivity": 3.12, "refractive_index_at_589_nm": 1.8, "refractive_index_at_589_nm_by_polarisation": {"across c": 1.79, "along c": 1.8}, "birefringence_at_long_wavelengths": 0.001, "birefringence_at_589_nm": 0.001, "abbe_number": 38, "onset_of_direct_absorption_at_1_per_μm_eV": 6.17, "onset_above_band_gap_eV": 0.28, "onset_of_direct_absorption_at_10_per_μm_eV": 6.57, "direct_absorption_at_589_nm_per_μm": 0, "efficiency_of_an_ideal_solar_cell_0.5_μm_thick_by_direct_absorption_percent": 0.0}, "ground_state": {"method": "r²SCAN+rVV10", "program": "dft", "energy_above_hull_meV_per_atom": 49, "magnetic_order": "none"}, "notes_on_the_results": {"notes": ["Every transition is moved up by 0.77 eV, which makes the least direct gap 5.97 eV, as in HSE06. The band gap in HSE06 is 5.89 eV, and without phonons nothing is absorbed between the two.", "The transition across r²SCAN+rVV10's least direct gap, at M, is weak: its Kane energy 2|p|²/m is 0.01 eV, as a mean over polarisations (0.00 across c and 0.03 along c). Several states lie at each end, and the Kane energy is summed over those at one end. The first transition at that point whose mean Kane energy is 1 eV or more lies 1.24 eV higher.", "Some polarisation reaches 1 per μm at 6.17 eV, and at 6.28 eV all of them do, a spread of 0.12 eV. By axis, it is first reached at 6.17 eV across c and 6.28 eV along c.", "Up to 13 eV, the mean ε₂, smoothed by 0.1 eV, has peaks of 7.0 at 8.4 eV and 4.3 at 9.9 eV."]}, "run_times": {"this_property": ["HSE06 single point (6 atoms, 32 k-points): 12 s on 16 vCPUs (Intel Xeon).", "r²SCAN+rVV10 single point with independent-particle optics (6 atoms, 72 k-points, 72 bands, k·p interpolation between the k-points): 49 s on 4 vCPUs (Intel Xeon).", "r²SCAN+rVV10 single point with independent-particle optics (6 atoms, 72 k-points, 1 k-point for the optics, 31 empty bands): 24 s on 4 vCPUs (Intel Xeon).", "Together these used 8.1 vCPU-minutes."]}}